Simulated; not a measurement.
{"formula": "Ac2CuUS6", "space_group": "C2/m", "property": "relaxed structure and formation energy", "method": {"name": "r²SCAN", "program": "dft", "known_error": "On compounds of Pa to Cm in our tests, with or without rVV10, it missed over 50 measured formation enthalpies by 0.07 to 0.08 eV per atom and 147 volumes by 2.2% on average."}, "notes": ["A learned potential took the relaxation's first steps, and DFT finished it. No distortion of lower symmetry was looked for, except any that an order of spins or orbitals brings, so the crystal may be unstable against one.", "The values with spin–orbit coupling rest on a further run, with no atom moved and the spins started along c. All the others leave it out. With Pa to Cm we haven't tested the coupling's effect on the formation energy against measurement, and it can differ much between functionals and between programs.", "The hull is built from a list of measured and predicted phases of these elements, in the same method. Most of those were relaxed by a learned potential and then loosely by DFT, which in a few left the potential's cell as it was.", "In our tests the cohesive energies of 22 transition metals missed by 0.4 eV per atom on average, and a compound carries its elements' errors in proportion.", "In our tests the cohesive energies of Th to Cm missed by up to 1 eV per atom.", "A label such as S1 counts that element's sites, in the structure's order.", "The formation energy is relative to fcc Cu, fcc Ac, α-U and orthorhombic S₈.", "Our list of phases has no other structure of this formula, so none was compared.", "A partly filled 5f shell has several states in r²SCAN, and a calculation can end in one that is up to 0.1 eV per atom above the lowest, with another gap and another ranking of the magnetic orders.", "The moments on uranium are the spins alone, without the orbital moment, which opposes the spin and is usually as large or larger. The real moments on uranium, and their order, may be quite different, or they may vanish.", "Actinium and uranium have no stable isotopes, so this crystal is radioactive.", "Its gap is called direct or indirect in the zone of the magnetic cell, which is twice as large as the crystal's primitive cell and folds its bands. r²SCAN puts the filled 5f levels of uranium too high and the empty ones too low, so the real gap may be much wider than r²SCAN's.", "r²SCAN can choose the wrong magnetic order, or give one to a crystal that really has none."], "values": {"formation_energy_eV_per_atom": -1.829, "energy_above_hull_meV_per_atom": 101, "cohesive_energy_eV_per_atom": 5.24, "band_gap_eV": 0.93, "gap_is_direct": false, "least_direct_gap_eV": 0.99, "density_g_per_cm3": 6.51, "volume_Å3_per_atom": 24.18, "magnetic_order": "antiferromagnetic", "kind_of_order_is_decided_in_this_method": true, "net_moment_μB_per_formula_unit": 0.0, "formation_energy_with_spin_orbit_eV_per_atom": -1.834, "band_gap_with_spin_orbit_eV": 0.85, "dimensions_of_bonding": 3, "is_polar": false, "nearest_neighbours_Å": {"Cu–S": 2.43, "U–S": 2.6, "Ac–S": 2.97}, "neighbours": {"Cu": "6 S (4 at 2.43 and 2 at 2.64 Å) [CuS₆ octahedron, angles 85 to 95°]", "Ac": "9 S (5 at 2.97 to 3.07 and 4 at 3.52 to 3.85 Å) [3 more S at 4.12 to 4.18 Å]", "U": "6 S (2 at 2.60 and 4 at 2.61 Å) [US₆ octahedron, angles 84 to 96°]", "S1": "1 U at 2.60 Å, 1 Cu at 2.64 Å and 3 Ac (1 at 2.97 and 2 at 3.52 Å)", "S2": "1 Cu at 2.43 Å, 1 U at 2.61 Å and 3 Ac (1 at 3.02, 1 at 3.07 and 1 at 3.85 Å)"}, "lowest_mixture_of_other_formulas": [{"formula": "Ac2US5", "space_group": "Pnma", "share_of_atoms": 0.8, "formation_energy_eV_per_atom": -2.339, "structure_is_by_analogy": true}, {"formula": "CuS", "space_group": "R-3m", "share_of_atoms": 0.2, "formation_energy_eV_per_atom": -0.293, "structure_is_from": "our own calculations"}], "energy_above_that_mixture_meV_per_atom": 101}, "structure": {"cell": {"a": 12.024, "b": 6.797, "c": 7.08, "beta": 123.31}, "sites": [["Cu", "2a", 0, 0, 0], ["Ac", "4i", 0.2614, 0, 0.7839], ["U", "2d", 0, 0.5, 0.5], ["S", "4i", 0.249, 0, 0.3534], ["S", "8j", 0.056, 0.2425, 0.8132]], "relaxed_in": "r²SCAN", "before_relaxation": {"source": "a calculated one from the Alexandria database", "space_group": "C2/m", "cell": {"a": 12.039, "b": 6.786, "c": 7.084, "beta": 123.03}, "sites": [["Cu", "2a", 0, 0, 0], ["Ac", "4i", 0.2623, 0, 0.7863], ["U", "2d", 0, 0.5, 0.5], ["S", "4i", 0.2504, 0, 0.3575], ["S", "8j", 0.0575, 0.2426, 0.8141]]}}, "notes_on_the_results": {"notes": ["Through its 6 S, Cu shares faces with 4 Ac, edges with 2 Ac, and corners with 2 Ac and 6 U. Through its 9 S, Ac shares faces with 2 Cu, 1 Ac and 1 U, edges with 1 Cu, 4 Ac and 3 U, and corners with 1 Cu and 6 Ac. Through its 6 S, U shares faces with 2 Ac, edges with 6 Ac, and corners with 6 Cu.", "The CuS in the mixture lies 8 meV per atom below a measured form, which is in space group P6_3/mmc (COD 9009723)."]}, "run_times": {"relaxation_and_ground_state": ["The learned potential PET-OMat, first guess at the structure, which DFT may not use (10 atoms): 7 s on 4 vCPUs (AMD EPYC).", "r²SCAN single point, 8 runs: from 10 s (10 atoms, 48 k-points, light settings) to 63 s (20 atoms, 24 k-points, spin-polarised, light settings) on 4 vCPUs, summing to 4.7 min.", "r²SCAN single point, 5 runs (spin-polarised): from 28 s (20 atoms, 32 k-points, light settings) to 2.5 min (20 atoms, 90 k-points) on 16 vCPUs (Intel Xeon), summing to 6.9 min.", "r²SCAN relaxation (10 atoms, 72 k-points, spin-polarised, 6 steps): 74 s on 16 vCPUs (Intel Xeon).", "r²SCAN single point with band energies, 3 runs (20 atoms, spin-polarised): from 3.5 min (24 k-points, bands at 14 k-points) to 9.0 min (90 k-points, bands at 44 k-points) on 16 vCPUs (Intel Xeon), summing to 19 min.", "r²SCAN+SOC single point with band energies (20 atoms, 24 k-points, bands at 14 k-points): 8.1 min on 16 vCPUs (Intel Xeon).", "Together these used 9.7 vCPU-hours."]}}